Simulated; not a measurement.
{"material": "amorphous SiO₂/largely crystalline HfO₂ with an oxide layer of 75% Ge and 25% Sc", "family": "dipole layers between amorphous silica and largely crystalline hafnia", "design": {"dopant": "Ge", "codopant": "Sc", "share": 25}, "added_cations_1e14_per_cm2": {"Ge": 5.44, "Sc": 1.81}, "method": "Learned potentials made this structure. NEP89 quenched the two films, and PET-MAD relaxed them, and then, with every mass set to 25 u, melted the middle of the stack at 5000 K, held it at 3200 K for 4.5 ps, cooled it to 1400 K in 9 ps and then to 100 K, and relaxed it. r²SCAN at 500 eV (PAW, Γ point, dipole correction) then relaxed it for up to 12 steps, towards 0.12 eV/Å. Atoms tagged 0 stayed where the potentials put them, and those tagged 2 moved as one body. The undoped stacks' and crystalline oxides' values were calculated beforehand in the DFT code, with the same PAW files. A threshold shift is the vacuum step of a blank, which is the same stack with a layer of HfO₂, less this stack's.", "check_against_measurements": "This method missed its check: for six elements, differences between mean shifts were 0.32 V off, where 0.25 was allowed and predicting no change gives 0.44. That supports a large change's direction, and not its size. The other quantities are unchecked. No measured shift was compared for Ge. Measured with Sc alone, in other stacks: −0.05 V for a whole film of its oxide, with fixed charge taken out (Adachi et al., ECS Transactions 11(4), 157, 2007).", "limits": "There is no silicon channel, gate metal or fixed charge, and the layer was put at the interface by hand. The potentials have no explicit long-range electrostatics. PET-MAD's energies favour large dipoles more than r²SCAN's do, so it probably exaggerates differences between layers. The slab's free faces can set its gap. The melt's height is fixed by an assumed volume for each oxide, which the added thickness mostly repeats.", "note": "This is one small glass. Its step scatters from glass to glass by 0.6 to 1.2 V, depending on the layer, so only the mean of many is a prediction. A state's shares are as the DFT code divides it among the atoms, and another division would give other shares.", "zero_of_the_shifts": "The blank only adds HfO₂ to HfO₂, which should shift nothing, yet its vacuum step lies 0.26 ± 0.05 V from that of the stack with no layer, for an unknown cause. So the zero of these shifts is unsure by about that much, and those from the blank were mostly more negative than the measured ones. This layer's mean shift is negative from the blank and positive from the stack with no layer, so the calculation doesn't show which way it moves a threshold.", "threshold_shift_of_all_cells_V": {"mean": -0.176, "standard_error": 0.079, "cells": 125, "mean_from_the_stack_with_no_layer": 0.093}, "r2SCAN": {"vacuum_step_hafnia_less_silica_eV": -2.028, "slab_gap_eV": 4.018, "highest_filled_state_shares": {"O": 0.96, "Si": 0.03, "Hf": 0.0, "Ge": 0.01, "Sc": 0.0}, "lowest_empty_state_shares": {"O": 0.58, "Si": 0.01, "Hf": 0.12, "Ge": 0.25, "Sc": 0.04}, "threshold_shift_V": 0.435, "largest_force_left_eV_per_angstrom": 0.098, "dopants": {"Ge": {"effective_coordination_number": 4.01, "oxygen_bond_angstrom": 1.766, "share_of_its_oxygens_on_Si": 0.19, "share_of_its_oxygens_on_Hf": 0.67}, "Sc": {"effective_coordination_number": 4.64, "oxygen_bond_angstrom": 2.049, "share_of_its_oxygens_on_Si": 0.5, "share_of_its_oxygens_on_Hf": 0.5}}, "Si_O_Si_bridges": 46, "oxygens_on_one_Si": 5, "O_O_bonds": 0}, "structure_from_the_learned_potentials": {"cell_angstrom": [10.5, 10.5, 29.0], "elements": "O O O Si O O Si O O Si Si Si O O Si Si O Si O Si O Si Si Si O O Si O Si O O O Si Si O O Si O O Si O O Si O O O O O O O O O O Si O Si Si O O Si O O O O O O O O Si O O O O O O O Hf Hf Hf Hf Hf Hf O Hf O Hf O O O O Hf O Hf O O O Hf O O Hf O O O O O O Hf Hf O O O O Hf Hf O O O O O O O O O O Hf O O O O O Hf Hf Hf Hf O Hf O Hf O O O O O Hf O Ge O O O Ge O Ge O O O Sc O O Sc Ge O O O Ge O Ge O", "tags": "10010000100000111011110111110010001010000100001011110011000110000111010121122221211111121222112222112211111121212121211121222121221122221212122111111111111111111111111", "positions_angstrom": [[8.298, 7.84, 14.067], [1.394, 6.51, 7.434], [8.62, 4.161, 5.177], [0.397, 6.51, 10.985], [8.257, 10.079, 8.716], [5.277, 7.773, 5.648], [3.845, 8.242, 6.216], [9.301, 0.424, 6.615], [5.204, 8.308, 10.178], [4.896, 7.31, 8.927], [1.675, 0.043, 8.802], [8.517, 4.153, 8.305], [9.757, 8.275, 7.348], [2.667, 0.768, 7.765], [8.774, 10.06, 10.265], [7.437, 2.038, 10.766], [6.448, 1.057, 11.623], [6.628, 7.547, 6.502], [4.293, 5.963, 9.619], [2.826, 0.098, 11.781], [4.228, 2.335, 10.07], [7.721, 9.063, 12.931], [4.367, 3.67, 6.219], [4.934, 8.273, 11.786], [10.32, 9.653, 10.6], [9.986, 5.26, 11.468], [8.416, 4.848, 11.227], [0.309, 7.65, 12.148], [2.022, 5.938, 6.051], [6.277, 7.185, 8.069], [7.916, 9.113, 11.286], [3.202, 4.806, 6.085], [3.911, 0.792, 6.755], [8.727, 9.536, 7.266], [6.635, 2.463, 9.421], [3.847, 7.892, 7.82], [0.211, 9.262, 12.142], [3.892, 2.138, 5.797], [4.679, 3.568, 7.809], [0.535, 7.675, 8.155], [0.061, 2.708, 6.345], [8.061, 3.304, 11.558], [7.195, 4.681, 5.847], [7.486, 8.92, 6.434], [1.434, 8.998, 8.398], [0.747, 5.16, 5.335], [9.516, 9.772, 13.137], [3.81, 9.864, 5.974], [10.434, 7.07, 9.539], [8.742, 1.111, 10.646], [6.218, 8.184, 12.814], [3.115, 1.626, 12.228], [7.202, 4.192, 7.385], [10.064, 4.243, 5.996], [7.431, 5.789, 12.052], [3.482, 5.787, 11.034], [5.148, 2.332, 8.737], [7.341, 6.294, 5.786], [0.371, 0.977, 8.601], [4.093, 2.797, 11.638], [2.414, 0.062, 10.228], [2.702, 7.331, 5.462], [9.688, 4.899, 7.448], [8.979, 2.593, 8.421], [5.714, 4.137, 5.369], [1.942, 6.14, 10.798], [3.467, 4.291, 11.597], [8.212, 4.975, 9.628], [9.943, 1.676, 7.47], [4.137, 6.865, 12.086], [5.21, 1.019, 7.75], [4.076, 9.61, 12.114], [9.89, 0.895, 23.823], [7.238, 10.368, 13.782], [2.879, 4.525, 20.108], [1.141, 3.288, 21.807], [2.894, 4.705, 22.289], [1.141, 2.043, 23.395], [8.147, 7.287, 23.398], [9.884, 5.835, 18.229], [6.393, 4.706, 22.288], [8.072, 3.36, 19.657], [0.915, 9.71, 17.898], [6.459, 0.263, 18.125], [5.99, 6.324, 16.052], [1.082, 3.108, 19.604], [1.145, 7.023, 18.065], [8.152, 8.537, 21.816], [8.313, 4.282, 17.82], [1.143, 5.816, 22.008], [9.894, 9.952, 22.301], [1.144, 8.537, 21.815], [2.747, 5.829, 18.452], [9.612, 2.046, 19.315], [9.897, 8.584, 23.778], [2.892, 8.586, 23.771], [8.142, 2.041, 23.393], [2.891, 3.338, 23.764], [2.828, 7.277, 19.927], [8.317, 8.631, 19.749], [9.892, 3.336, 23.769], [4.642, 0.567, 22.005], [8.966, 9.684, 16.058], [5.488, 3.736, 15.594], [6.396, 9.401, 20.107], [2.67, 9.787, 20.044], [4.399, 8.628, 19.761], [1.056, 8.381, 19.63], [4.644, 5.82, 22.0], [4.717, 7.284, 18.292], [6.39, 3.337, 23.759], [7.514, 7.186, 18.527], [2.89, 9.954, 22.298], [7.743, 3.421, 15.947], [2.897, 6.143, 23.817], [6.385, 4.43, 20.239], [8.145, 0.564, 22.009], [9.815, 4.5, 20.116], [6.511, 1.638, 16.644], [3.023, 2.042, 19.721], [2.892, 0.897, 23.82], [9.803, 7.202, 19.719], [1.14, 0.565, 22.01], [4.64, 3.294, 21.805], [6.392, 9.955, 22.297], [9.305, 6.776, 16.552], [6.394, 6.144, 23.816], [8.337, 10.254, 18.496], [8.148, 3.288, 21.807], [8.145, 5.817, 22.005], [2.767, 0.57, 18.219], [4.698, 3.236, 19.688], [4.641, 2.043, 23.389], [4.645, 7.29, 23.395], [9.893, 6.142, 23.821], [9.894, 4.703, 22.293], [1.059, 4.56, 18.213], [1.144, 7.288, 23.4], [7.616, 2.241, 14.218], [6.395, 8.586, 23.769], [10.029, 9.679, 20.242], [4.643, 8.542, 21.813], [6.39, 0.897, 23.818], [9.959, 0.79, 17.659], [8.085, 4.907, 14.798], [6.25, 1.51, 13.322], [3.811, 2.031, 17.163], [1.175, 1.805, 18.045], [6.318, 9.147, 16.877], [4.933, 1.983, 15.891], [4.644, 4.566, 18.155], [1.396, 9.634, 15.992], [0.711, 8.245, 15.176], [6.386, 2.025, 19.33], [5.341, 2.992, 12.659], [9.032, 0.676, 14.676], [3.015, 9.933, 16.44], [1.556, 10.014, 12.618], [7.032, 6.197, 13.865], [4.744, 5.092, 16.472], [0.51, 0.58, 15.601], [9.141, 2.035, 16.321], [4.601, 10.284, 18.616], [9.453, 8.11, 15.478], [3.166, 5.716, 16.39], [6.23, 7.52, 17.385], [4.884, 1.097, 14.43]]}, "structure_after_r2SCAN": {"cell_angstrom": [10.5, 10.5, 29.0], "elements": "O O O Si O O Si O O Si Si Si O O Si Si O Si O Si O Si Si Si O O Si O Si O O O Si Si O O Si O O Si O O Si O O O O O O O O O O Si O Si Si O O Si O O O O O O O O Si O O O O O O O Hf Hf Hf Hf Hf Hf O Hf O Hf O O O O Hf O Hf O O O Hf O O Hf O O O O O O Hf Hf O O O O Hf Hf O O O O O O O O O O Hf O O O O O Hf Hf Hf Hf O Hf O Hf O O O O O Hf O Ge O O O Ge O Ge O O O Sc O O Sc Ge O O O Ge O Ge O", "tags": "10010000100000111011110111110010001010000100001011110011000110000111010121122221211111121222112222112211111121212121211121222121221122221212122111111111111111111111111", "positions_angstrom": [[8.047, 7.927, 14.012], [1.394, 6.51, 7.434], [8.62, 4.161, 5.177], [0.316, 6.584, 11.009], [8.257, 10.079, 8.716], [5.277, 7.773, 5.648], [3.845, 8.242, 6.216], [9.301, 0.424, 6.615], [5.094, 8.344, 10.171], [4.896, 7.31, 8.927], [1.675, 0.043, 8.802], [8.517, 4.153, 8.305], [9.757, 8.275, 7.348], [2.667, 0.768, 7.765], [8.68, 10.114, 10.274], [7.351, 2.108, 10.804], [6.309, 1.146, 11.607], [6.628, 7.547, 6.502], [4.257, 5.974, 9.612], [2.659, 0.112, 11.814], [4.166, 2.304, 10.028], [7.544, 9.161, 12.893], [4.367, 3.67, 6.219], [4.779, 8.3, 11.762], [10.208, 9.7, 10.638], [9.926, 5.314, 11.491], [8.359, 4.907, 11.223], [0.155, 7.711, 12.18], [2.022, 5.938, 6.051], [6.277, 7.185, 8.069], [7.761, 9.186, 11.257], [3.202, 4.806, 6.085], [3.911, 0.792, 6.755], [8.727, 9.536, 7.266], [6.607, 2.532, 9.431], [3.847, 7.892, 7.82], [0.035, 9.32, 12.19], [3.892, 2.138, 5.797], [4.679, 3.568, 7.809], [0.535, 7.675, 8.155], [0.061, 2.708, 6.345], [7.969, 3.376, 11.601], [7.195, 4.681, 5.847], [7.486, 8.92, 6.434], [1.434, 8.998, 8.398], [0.747, 5.16, 5.335], [9.303, 9.85, 13.14], [3.81, 9.864, 5.974], [10.392, 7.103, 9.538], [8.637, 1.162, 10.675], [6.054, 8.274, 12.772], [2.934, 1.66, 12.175], [7.202, 4.192, 7.385], [10.064, 4.243, 5.996], [7.35, 5.89, 11.968], [3.395, 5.812, 10.994], [5.148, 2.332, 8.737], [7.341, 6.294, 5.786], [0.371, 0.977, 8.601], [3.92, 2.813, 11.558], [2.331, 0.03, 10.253], [2.702, 7.331, 5.462], [9.688, 4.899, 7.448], [8.979, 2.593, 8.421], [5.714, 4.137, 5.369], [1.884, 6.295, 10.835], [3.272, 4.292, 11.468], [8.207, 4.98, 9.62], [9.943, 1.676, 7.47], [4.109, 6.825, 12.088], [5.21, 1.019, 7.75], [3.884, 9.593, 12.141], [9.295, 1.103, 23.739], [6.999, 10.45, 13.741], [2.308, 4.735, 20.021], [0.546, 3.496, 21.723], [2.298, 4.913, 22.204], [0.546, 2.251, 23.311], [7.552, 7.495, 23.314], [9.308, 6.018, 18.209], [5.798, 4.914, 22.203], [7.498, 3.525, 19.584], [0.43, 9.884, 17.813], [5.889, 0.447, 18.021], [5.492, 6.463, 15.996], [0.52, 3.309, 19.524], [0.564, 7.202, 18.008], [7.557, 8.745, 21.731], [7.768, 4.438, 17.766], [0.547, 6.024, 21.924], [9.298, 10.159, 22.217], [0.549, 8.745, 21.73], [2.185, 6.024, 18.35], [9.058, 2.23, 19.294], [9.302, 8.792, 23.693], [2.297, 8.794, 23.687], [7.547, 2.248, 23.309], [2.295, 3.546, 23.679], [2.262, 7.479, 19.827], [7.739, 8.824, 19.672], [9.296, 3.544, 23.684], [4.046, 0.775, 21.92], [8.588, 9.823, 16.054], [4.956, 3.907, 15.464], [5.819, 9.581, 20.03], [2.1, 9.992, 19.972], [3.833, 8.824, 19.674], [0.497, 8.579, 19.552], [4.049, 6.028, 21.916], [4.195, 7.454, 18.241], [5.795, 3.545, 23.675], [6.984, 7.355, 18.461], [2.295, 10.162, 22.213], [7.271, 3.553, 15.905], [2.302, 6.351, 23.732], [5.812, 4.635, 20.154], [7.549, 0.772, 21.924], [9.23, 4.707, 20.049], [5.976, 1.868, 16.594], [2.494, 2.254, 19.6], [2.297, 1.105, 23.735], [9.244, 7.416, 19.675], [0.545, 0.773, 21.926], [4.044, 3.501, 21.72], [5.797, 10.162, 22.212], [8.774, 6.914, 16.507], [5.799, 6.351, 23.731], [7.747, 10.453, 18.439], [7.553, 3.496, 21.722], [7.55, 6.024, 21.92], [2.237, 0.779, 18.108], [4.152, 3.444, 19.607], [4.045, 2.251, 23.305], [4.05, 7.498, 23.31], [9.298, 6.349, 23.736], [9.299, 4.911, 22.208], [0.49, 4.741, 18.135], [0.549, 7.496, 23.315], [7.289, 2.344, 14.21], [5.8, 8.793, 23.684], [9.46, 9.897, 20.137], [4.048, 8.75, 21.728], [5.795, 1.105, 23.733], [9.428, 0.918, 17.67], [7.64, 5.029, 14.772], [5.987, 1.562, 13.294], [3.246, 2.182, 16.955], [0.615, 1.978, 18.012], [5.789, 9.308, 16.819], [4.432, 2.154, 15.739], [4.067, 4.703, 18.034], [0.964, 9.791, 15.921], [0.315, 8.358, 15.17], [5.819, 2.215, 19.254], [5.118, 3.047, 12.622], [8.723, 0.828, 14.643], [2.575, 10.06, 16.397], [1.378, 10.08, 12.671], [6.72, 6.319, 13.71], [4.202, 5.258, 16.357], [0.125, 0.758, 15.518], [8.656, 2.15, 16.334], [4.048, 10.49, 18.559], [9.064, 8.24, 15.469], [2.632, 5.918, 16.299], [5.697, 7.67, 17.309], [4.583, 1.14, 14.361]]}, "run_times": ["melt and quench of 2 cells with the learned potential PET-MAD, 64 runs (167 atoms): 2,068 to 11,118 s each on 4 vCPUs (AMD EPYC, Intel Xeon).", "r²SCAN relaxation, 128 runs (167 atoms): 99 to 1,210 s each on 16 vCPUs (AMD EPYC, Intel Xeon).", "HSE06 single point, 4 runs (167 atoms): 429 to 736 s each on 16 vCPUs (AMD EPYC)."]}